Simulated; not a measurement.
{"formula": "RbK3S2", "space_group": "P-4m2", "property": "effective masses", "method": {"name": "r²SCAN+rVV10 without spin–orbit coupling or phonons, as the bare bands' conductivity masses, averaged over each edge's carriers at 300 K", "program": "The DFT code and BoltzTraP2 26.3.1", "known_error": "We have no test on bands as narrow as its holes', whose masses depend strongly on the functional, and whose real carriers often hop as small polarons, while in our tests the electrons' masses of 12 semiconductors were 8% off HSE06's."}, "notes": ["A carrier's mass is the harmonic mean over directions.", "The distance to the next band is the least at one k-point, among the states within 0.1 eV of the edge.", "The remaining notes are on the crystal's structure and ground state.", "The gap in r²SCAN+rVV10 is typically 20 to 30% too narrow, by our tests."], "structure": {"cell": {"a": 5.27, "c": 7.453}, "sites": [["Rb", "1a", 0, 0, 0], ["K", "1b", 0.5, 0.5, 0], ["K", "1c", 0.5, 0.5, 0.5], ["K", "1d", 0, 0, 0.5], ["S", "2g", 0, 0.5, 0.2573]], "relaxed_in": "r²SCAN+rVV10", "starting_structure": "a calculated one from the Open Quantum Materials Database"}, "values": {"electron_mass_mₑ": 0.37, "electron_density_of_states_mass_mₑ": 0.37, "effective_density_of_conduction_states_at_300_K_per_cm3": 5.6e+18, "conduction_bottom_at": "Γ", "distance_to_the_next_conduction_band_eV": 0.85, "hole_mass_mₑ": 6.5, "hole_masses_by_direction_mₑ": {"in the ab plane": 9.2, "along c": 4.1}, "hole_density_of_states_mass_mₑ": 6.0, "effective_density_of_valence_states_at_300_K_per_cm3": 3.7e+20, "valence_top_at": "M", "distance_to_the_next_valence_band_eV": 0.0}, "ground_state": {"method": "r²SCAN+rVV10", "program": "dft", "energy_above_hull_meV_per_atom": 17, "magnetic_order": "none"}, "run_times": {"this_property": ["r²SCAN+rVV10 single point with band energies, 3 runs (6 atoms, 75 k-points): from 9 s (bands at 29 k-points) to 19 s (bands at 80 k-points) on 4 vCPUs (Intel Xeon), summing to 42 s.", "r²SCAN+rVV10 single point with band energies, 3 runs (6 atoms, 75 k-points): from 6 s (bands at 185 k-points) to 11 s (bands at 320 k-points) on 16 vCPUs, summing to 23 s.", "BoltzTraP2, band interpolation and Boltzmann transport (6 atoms, 6 bands, 293 irreducible k-points): 13 s on 4 vCPUs (AMD EPYC).", "Together these used 9.8 vCPU-minutes."]}}